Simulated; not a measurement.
{"material": "amorphous SiO₂/largely crystalline HfO₂ with an oxide layer of 50% Ge and 50% Rb, at 3.6×10¹⁴ cations/cm²", "family": "thinner and thicker dipole layers between amorphous silica and largely crystalline hafnia", "design": {"dopant": "Rb", "codopant": "Ge", "share": 50, "cations": 4}, "added_cations_1e14_per_cm2": {"Ge": 1.81, "Rb": 1.81}, "method": "Learned potentials made this structure. NEP89 quenched the two films, and PET-MAD relaxed them, and then, with every mass set to 25 u, melted the middle of the stack at 5000 K, held it at 3200 K for 4.5 ps, cooled it to 1400 K in 9 ps and then to 100 K, and relaxed it. r²SCAN at 500 eV (PAW, Γ point, dipole correction) then relaxed it for up to 12 steps, towards 0.12 eV/Å. Atoms tagged 0 stayed where the potentials put them, and those tagged 2 moved as one body. The undoped stacks' and crystalline oxides' values were calculated beforehand in the DFT code, with the same PAW files. A threshold shift is the vacuum step of a blank, which is the same stack with a layer of HfO₂, less this stack's. The blank's layer has as many cations as this one. What HSE06 adds to the blank is taken from a blank with eight. No cell was tested for whether bonds still join the silica to the hafnia.", "check_against_measurements": "At this dose the method failed its check. With La, Al and Y, mean shifts from the blank were 0.165 V off, where predicting no shift gives 0.166, though the three came out in the measured order. From the stack with no layer, which wasn't the check's zero, they were 0.05 V off. The measured values were interpolated or scaled from other doses, and the other elements and quantities are unchecked at this one. No measured shift was compared for Ge. No measured shift was compared for Rb.", "limits": "There is no silicon channel, gate metal or fixed charge, and the layer was put at the interface by hand. The potentials have no explicit long-range electrostatics. PET-MAD's energies favour large dipoles more than r²SCAN's do, so it probably exaggerates differences between layers. The slab's free faces can set its gap. The melt's height is fixed by an assumed volume for each oxide, which the added thickness mostly repeats.", "note": "This is one small glass. Its step scatters from glass to glass by 0.6 to 1.2 V, depending on the layer, so only the mean of many is a prediction. A state's shares are as the DFT code divides it among the atoms, and another division would give other shares.", "zero_of_the_shifts": "The blank only adds HfO₂ to HfO₂, which should shift nothing, yet its vacuum step lies 0.21 ± 0.05 V from that of the stack with no layer, for an unknown cause. So the zero of these shifts is unsure by about that much, and those from the blank were mostly more negative than the measured ones.", "threshold_shift_of_all_cells_V": {"mean": -0.811, "standard_error": 0.086, "cells": 125, "mean_from_the_stack_with_no_layer": -0.596}, "r2SCAN": {"vacuum_step_hafnia_less_silica_eV": -1.884, "slab_gap_eV": 3.994, "highest_filled_state_shares": {"Si": 0.02, "O": 0.93, "Hf": 0.04, "Rb": 0.0, "Ge": 0.0}, "lowest_empty_state_shares": {"Si": 0.0, "O": 0.45, "Hf": 0.44, "Rb": 0.0, "Ge": 0.1}, "threshold_shift_V": 0.703, "largest_force_left_eV_per_angstrom": 0.108, "dopants": {"Ge": {"effective_coordination_number": 5.24, "oxygen_bond_angstrom": 1.868, "share_of_its_oxygens_on_Si": 0.09, "share_of_its_oxygens_on_Hf": 0.91}, "Rb": {"effective_coordination_number": 6.45, "oxygen_bond_angstrom": 2.932, "share_of_its_oxygens_on_Si": 0.54, "share_of_its_oxygens_on_Hf": 0.69}}, "Si_O_Si_bridges": 44, "oxygens_on_one_Si": 8, "O_O_bonds": 0}, "structure_from_the_learned_potentials": {"cell_angstrom": [10.5, 10.5, 28.0], "elements": "Si Si O O O Si O Si Si O O Si O O Si O O O O O O Si O O Si Si Si Si O O O Si O O O O Si O Si O O O O O Si O O O Si O O Si O Si O O Si O O O Si O Si O O O O O Si O Si O O O O Hf O Hf O Hf O O Hf O Hf Hf O O Hf O O O Hf O Hf O Hf O O O Hf O Hf O Hf Hf O Hf O O O O O O O O O O O O Hf O O O O Hf Hf O O Hf O O O Hf Hf Hf O Hf O O Hf O O O Rb O O Ge Ge O O Rb O", "tags": "011011000100011110110110101111011001110111111100100100111010000011000100212111112222122221121212211111221112212111212121221212121222212221112211111111111", "positions_angstrom": [[5.265, 9.789, 6.282], [7.649, 5.691, 9.352], [3.482, 7.134, 14.521], [4.364, 3.748, 6.687], [8.732, 5.147, 10.472], [1.544, 3.803, 12.71], [2.082, 4.79, 7.337], [4.171, 7.804, 8.295], [0.012, 1.104, 7.009], [4.04, 9.961, 11.607], [4.382, 6.175, 8.015], [0.307, 8.926, 6.017], [2.952, 1.602, 7.492], [10.047, 0.639, 14.013], [7.599, 8.127, 10.798], [8.52, 2.79, 12.894], [5.58, 8.37, 15.379], [5.263, 8.869, 7.659], [0.678, 4.251, 11.414], [6.391, 9.203, 10.656], [6.665, 4.502, 8.808], [4.943, 8.72, 11.197], [1.794, 2.934, 9.212], [0.81, 10.486, 6.121], [1.074, 7.72, 11.534], [8.231, 9.89, 6.254], [3.076, 6.122, 13.327], [4.442, 8.459, 14.212], [3.005, 3.115, 12.362], [1.658, 8.967, 10.676], [0.596, 0.721, 8.507], [7.213, 2.016, 12.251], [0.586, 2.857, 13.552], [3.448, 6.298, 5.646], [4.139, 8.991, 5.356], [7.993, 8.088, 12.345], [2.508, 10.239, 11.217], [7.073, 2.424, 10.659], [2.056, 1.378, 8.825], [4.406, 5.19, 12.962], [8.936, 8.362, 9.874], [2.422, 6.979, 12.122], [6.846, 6.761, 10.275], [5.768, 2.778, 12.847], [10.349, 5.113, 10.323], [1.76, 0.46, 12.414], [1.498, 8.148, 5.226], [10.365, 4.466, 8.814], [9.649, 2.237, 13.96], [6.758, 9.815, 5.596], [2.825, 8.132, 7.437], [6.039, 3.288, 9.722], [8.307, 6.558, 8.107], [2.994, 7.885, 5.829], [4.217, 7.965, 9.915], [2.84, 0.65, 9.945], [4.532, 3.718, 12.237], [8.932, 0.849, 6.646], [1.918, 5.042, 13.714], [9.318, 9.075, 5.328], [3.603, 5.219, 6.907], [0.397, 2.699, 6.898], [4.455, 2.186, 7.293], [5.073, 0.924, 6.456], [4.917, 3.948, 10.692], [0.425, 6.626, 10.494], [5.297, 2.321, 8.692], [10.45, 8.149, 7.436], [1.056, 3.74, 8.007], [5.08, 8.025, 12.712], [9.045, 8.014, 8.265], [8.076, 9.159, 7.687], [2.041, 5.627, 22.714], [0.12, 8.355, 12.679], [9.037, 5.626, 22.71], [9.12, 8.522, 17.233], [7.258, 7.76, 17.383], [3.768, 5.746, 18.676], [8.804, 8.705, 15.219], [7.215, 0.742, 18.653], [9.03, 2.817, 22.77], [2.036, 0.376, 22.72], [0.288, 1.668, 22.348], [0.292, 0.414, 20.764], [8.815, 3.504, 17.194], [9.044, 9.506, 21.251], [9.042, 0.378, 22.722], [0.287, 3.141, 20.962], [3.789, 6.916, 22.346], [6.873, 2.557, 17.336], [2.243, 6.94, 18.31], [5.539, 8.066, 22.773], [7.344, 6.087, 18.573], [5.534, 0.376, 22.707], [1.85, 0.265, 14.386], [7.297, 0.409, 20.764], [2.04, 4.254, 21.243], [9.038, 4.523, 19.078], [2.049, 4.517, 19.117], [0.19, 9.927, 17.214], [9.049, 9.39, 13.442], [5.183, 7.064, 18.172], [9.034, 4.252, 21.244], [7.275, 5.663, 20.764], [0.322, 5.787, 18.534], [3.843, 0.383, 18.668], [1.966, 1.825, 15.639], [5.532, 4.256, 21.247], [2.041, 2.818, 22.771], [0.227, 7.292, 17.017], [2.039, 8.068, 22.772], [6.777, 10.169, 17.068], [2.024, 9.755, 19.06], [3.948, 4.291, 17.222], [7.294, 8.387, 20.961], [9.088, 1.794, 18.365], [5.534, 5.624, 22.725], [8.908, 9.81, 19.06], [3.777, 0.407, 20.759], [1.825, 1.773, 18.542], [5.54, 9.498, 21.243], [5.532, 2.816, 22.771], [0.37, 4.217, 17.148], [3.79, 8.383, 20.953], [5.46, 1.77, 19.248], [3.784, 1.667, 22.34], [2.183, 3.083, 17.127], [3.786, 3.131, 20.946], [9.127, 7.024, 18.814], [7.288, 6.916, 22.348], [0.292, 8.387, 20.951], [0.294, 5.664, 20.759], [7.282, 3.136, 20.952], [0.176, 0.629, 18.749], [0.292, 6.92, 22.342], [2.041, 9.504, 21.245], [3.793, 5.66, 20.762], [1.831, 8.636, 17.172], [9.152, 2.737, 15.404], [3.73, 9.908, 14.222], [7.285, 1.67, 22.342], [9.044, 8.066, 22.774], [1.565, 9.089, 15.296], [7.672, 5.103, 16.908], [7.139, 6.126, 14.202], [5.537, 9.722, 19.143], [7.471, 0.5, 12.746], [5.662, 8.652, 17.208], [5.286, 3.065, 17.973], [5.633, 4.517, 19.071], [3.888, 9.368, 17.236], [5.747, 1.075, 15.033], [4.074, 1.883, 17.255]]}, "structure_after_r2SCAN": {"cell_angstrom": [10.5, 10.5, 28.0], "elements": "Si Si O O O Si O Si Si O O Si O O Si O O O O O O Si O O Si Si Si Si O O O Si O O O O Si O Si O O O O O Si O O O Si O O Si O Si O O Si O O O Si O Si O O O O O Si O Si O O O O Hf O Hf O Hf O O Hf O Hf Hf O O Hf O O O Hf O Hf O Hf O O O Hf O Hf O Hf Hf O Hf O O O O O O O O O O O O Hf O O O O Hf Hf O O Hf O O O Hf Hf Hf O Hf O O Hf O O O Rb O O Ge Ge O O Rb O", "tags": "011011000100011110110110101111011001110111111100100100111010000011000100212111112222122221121212211111221112212111212121221212121222212221112211111111111", "positions_angstrom": [[5.265, 9.789, 6.282], [7.634, 5.69, 9.33], [3.344, 6.969, 14.527], [4.364, 3.748, 6.687], [8.688, 5.134, 10.464], [1.45, 3.687, 12.675], [2.082, 4.79, 7.337], [4.171, 7.804, 8.295], [0.012, 1.104, 7.009], [4.014, 9.951, 11.628], [4.382, 6.175, 8.015], [0.307, 8.926, 6.017], [2.952, 1.602, 7.492], [9.933, 0.499, 13.902], [7.533, 8.095, 10.755], [8.446, 2.685, 12.797], [5.415, 8.19, 15.342], [5.263, 8.869, 7.659], [0.602, 4.214, 11.406], [6.335, 9.18, 10.679], [6.665, 4.502, 8.808], [4.884, 8.688, 11.207], [1.795, 2.931, 9.215], [0.81, 10.486, 6.121], [1.012, 7.686, 11.53], [8.231, 9.89, 6.254], [2.954, 5.978, 13.32], [4.284, 8.294, 14.187], [2.916, 3.031, 12.28], [1.668, 8.904, 10.685], [0.596, 0.721, 8.507], [7.118, 1.926, 12.199], [0.468, 2.752, 13.504], [3.448, 6.298, 5.646], [4.139, 8.991, 5.356], [7.903, 7.954, 12.303], [2.486, 10.207, 11.195], [7.026, 2.376, 10.624], [2.056, 1.378, 8.825], [4.303, 5.08, 12.955], [8.888, 8.361, 9.873], [2.3, 6.872, 12.149], [6.781, 6.752, 10.203], [5.67, 2.672, 12.796], [10.304, 5.098, 10.316], [1.699, 0.44, 12.358], [1.498, 8.148, 5.226], [10.365, 4.466, 8.814], [9.538, 2.098, 13.869], [6.758, 9.815, 5.596], [2.825, 8.132, 7.437], [6.026, 3.292, 9.711], [8.307, 6.558, 8.107], [2.994, 7.885, 5.829], [4.174, 7.958, 9.912], [2.838, 0.603, 9.917], [4.446, 3.631, 12.192], [8.932, 0.849, 6.646], [1.826, 4.885, 13.727], [9.318, 9.075, 5.328], [3.603, 5.219, 6.907], [0.397, 2.699, 6.898], [4.455, 2.186, 7.293], [5.073, 0.924, 6.456], [4.894, 3.94, 10.679], [0.358, 6.613, 10.48], [5.297, 2.321, 8.692], [10.45, 8.149, 7.436], [1.056, 3.74, 8.007], [4.952, 7.922, 12.689], [9.045, 8.014, 8.265], [8.076, 9.159, 7.687], [1.747, 5.318, 22.58], [0.042, 8.355, 12.644], [8.742, 5.318, 22.576], [8.856, 8.253, 17.144], [6.989, 7.54, 17.361], [3.495, 5.455, 18.546], [8.573, 8.542, 15.148], [6.956, 0.502, 18.543], [8.736, 2.509, 22.636], [1.741, 0.068, 22.586], [-0.007, 1.36, 22.214], [-0.003, 0.106, 20.63], [8.54, 3.243, 17.083], [8.749, 9.197, 21.116], [8.747, 0.069, 22.587], [-0.007, 2.832, 20.827], [3.494, 6.608, 22.212], [6.602, 2.312, 17.232], [1.957, 6.625, 18.172], [5.244, 7.758, 22.639], [7.061, 5.811, 18.457], [5.24, 0.068, 22.572], [1.629, 0.032, 14.303], [7.002, 0.101, 20.63], [1.745, 3.946, 21.108], [8.741, 4.229, 18.958], [1.779, 4.205, 18.985], [-0.074, 9.641, 17.098], [8.889, 9.275, 13.404], [4.903, 6.772, 18.062], [8.74, 3.943, 21.11], [6.98, 5.354, 20.63], [0.048, 5.513, 18.403], [3.531, 0.108, 18.532], [1.66, 1.55, 15.587], [5.237, 3.948, 21.112], [1.747, 2.51, 22.636], [-0.058, 7.002, 16.885], [1.744, 7.76, 22.638], [6.493, 9.962, 16.979], [1.727, 9.45, 18.936], [3.673, 4.008, 17.084], [6.999, 8.078, 20.827], [8.828, 1.515, 18.22], [5.24, 5.316, 22.59], [8.639, 9.539, 18.942], [3.482, 0.099, 20.624], [1.576, 1.471, 18.441], [5.245, 9.19, 21.109], [5.237, 2.508, 22.636], [0.09, 3.948, 17.046], [3.495, 8.075, 20.819], [5.166, 1.475, 19.128], [3.489, 1.359, 22.206], [1.906, 2.822, 17.045], [3.491, 2.822, 20.811], [8.861, 6.73, 18.711], [6.994, 6.608, 22.214], [-0.003, 8.078, 20.817], [-0.001, 5.356, 20.625], [6.987, 2.828, 20.817], [-0.09, 0.344, 18.621], [-0.003, 6.612, 22.208], [1.746, 9.196, 21.11], [3.499, 5.352, 20.628], [1.551, 8.338, 17.033], [8.949, 2.502, 15.304], [3.522, 9.71, 14.197], [6.99, 1.362, 22.208], [8.749, 7.758, 22.639], [1.311, 8.836, 15.179], [7.41, 4.857, 16.786], [7.01, 5.965, 14.106], [5.247, 9.409, 19.004], [7.366, 0.407, 12.71], [5.398, 8.428, 17.171], [4.997, 2.773, 17.846], [5.34, 4.212, 18.954], [3.596, 9.08, 17.132], [5.562, 0.87, 14.897], [3.796, 1.594, 17.122]]}, "run_times": ["melt and quench of 2 cells with the learned potential PET-MAD, 64 runs (153 atoms): 1,929 to 5,661 s each on 4 vCPUs (AMD EPYC, Intel Xeon).", "r²SCAN relaxation, 128 runs (153 atoms): 96 to 841 s each on 16 vCPUs (AMD EPYC, Intel Xeon).", "HSE06 single point, 4 runs (153 atoms): 446 to 728 s each on 16 vCPUs (AMD EPYC, Intel Xeon)."]}